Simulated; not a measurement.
{"formula": "TiFeCoGa", "space_group": "F-43m", "property": "surface energy and work function", "of": {"face": "(1 0 0)", "terminations": ["FeCo, with TiGa at 1.44 Å beneath it as cut", "TiGa, with FeCo at 1.44 Å beneath it as cut"]}, "method": {"name": "r²SCAN on a slab", "program": "dft", "known_error": "In our r²SCAN tests, work functions were 0.2 eV too low on average and up to 0.7 (37 faces of 16 crystals), and five elements' mean surface energies within 21% of measurement; compounds' are untested."}, "notes": ["The slab has no spin, so any moment that Fe or Co would take up at the face is left out.", "The surface stress is rough: in our test on one face of a metal, it went from 0.8 to 1.9 N/m with the mesh and the thickness.", "The cut breaks 12.1 Co–Ga (2.49 Å), 12.1 Fe–Co (2.88 Å), 12.1 Fe–Ga (2.49 Å), 12.1 Ti–Co (2.49 Å), 12.1 Ti–Fe (2.49 Å) and 12.1 Ti–Ga (2.88 Å) bonds per nm², for the two new faces together.", "The slab's two sides differ, so its energy and stress are their means, and any pair of numbers is in the order of the terminations.", "The slab is bare and stoichiometric. A learned potential (PET-OMat) chose its cut and starting positions, from which r²SCAN relaxed it, with its middle held. A reconstruction may have been missed, and no other thickness was tried.", "The remaining notes are on the crystal's structure and ground state.", "r²SCAN puts the magnetic metals Cr, Fe and Co too low in energy beside many of their compounds, so one that has been made can seem unstable, most of all where that element is among its competing phases.", "In an intermetallic compound, boride, carbide or silicide of a transition metal, the gap in r²SCAN can be too wide as well as too narrow."], "values": {"mean_surface_energy_J_per_m2": 3.17, "work_function_eV": [4.01, 4.03], "mean_tensile_surface_stress_averaged_over_directions_N_per_m": 3.5, "outer_atoms_move_out_from_slab_middle_A": [{"Fe": -0.13, "Co": -0.17}, {"Ti": 0.01, "Ga": 0.05}]}, "structure": {"cell": {"a": 5.758}, "sites": [["Ti", "4a", 0, 0, 0], ["Fe", "4c", 0.25, 0.25, 0.25], ["Co", "4d", 0.75, 0.75, 0.75], ["Ga", "4b", 0.5, 0.5, 0.5]], "relaxed_in": "r²SCAN", "starting_structure": "a calculated one from the Materials Project", "slab": {"atoms": 20, "thickness_A": 14.4, "surface_cell": {"a": 4.07, "b": 4.07, "gamma": 90.0}}}, "ground_state": {"method": "r²SCAN", "program": "dft", "energy_above_hull_meV_per_atom": 43, "magnetic_order": "none"}, "run_times": {"this_property": ["The learned potential PET-OMat, first guess at the structure, which DFT may not use (4 atoms): 8 s on 4 vCPUs (Intel Xeon).", "The learned potential PET-OMat, screening and relaxations of candidate slabs, 4 runs (at most 112 atoms): from 15 s (1 face) to 1.7 min (7 faces) on 16 vCPUs, summing to 2.8 min.", "r²SCAN relaxation in a fixed cell, 3 runs (cell with vacuum): from 25 s (20 atoms, 81 k-points, 7 steps) to 30 s (20 atoms, 81 k-points, 6 steps) on 16 vCPUs (AMD EPYC), summing to 81 s.", "r²SCAN single point, 3 runs (cell with vacuum): from 16 s (20 atoms, 196 k-points) to 45 s (28 atoms, 140 k-points) on 16 vCPUs (AMD EPYC), summing to 92 s.", "r²SCAN single point, 3 runs (4 atoms): from 58 s (4,508 k-points) to 2.6 min (4,480 k-points) on 4 vCPUs, summing to 4.8 min.", "Together these used 1.9 vCPU-hours.", "These runs were for 3 cuts of its faces together."]}}